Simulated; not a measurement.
{"formula": "Pd5GaP", "space_group": "P4/mmm", "property": "thermal expansion", "method": {"name": "harmonic phonons by finite displacements in r²SCAN", "program": "Our DFT code for the forces and phonopy 4.13 for the interpolation, with our own scripts for the force constants and sums", "known_error": "In our tests of r²SCAN, 11 of 136 crystals with a measured structure had an imaginary mode, and in 7 crystals whose lowest mode was at 20i to 73i cm⁻¹, VASP's lay within 9 cm⁻¹ of it."}, "notes": ["The electrons are smeared by 0.15 eV, which weakens any anomaly that comes from the Fermi surface.", "In a metal an imaginary mode can depend on the functional: in our test on a compound without moments, one of about 70i cm⁻¹ in r²SCAN was a real 75 in PBEsol.", "The k-points can move a metal's low modes far: in our tests a denser mesh raised one by half in one metal, and made a large imaginary one real in another."], "values": {"mean_linear_expansion_at_300_K_1e-6_per_K": null}, "structure": {"cell": {"a": 3.899, "c": 6.795}, "sites": [["Pd", "1a", 0, 0, 0], ["Pd", "4i", 0, 0.5, 0.291], ["Ga", "1c", 0.5, 0.5, 0], ["P", "1b", 0, 0, 0.5]], "relaxed_in": "r²SCAN", "starting_structure": "a calculated one from the Materials Project"}, "ground_state": {"method": "r²SCAN", "program": "our DFT code", "energy_above_hull_meV_per_atom": 0, "magnetic_order": "none"}, "notes_on_the_results": {"notes": ["No expansion was calculated, since the quasi-harmonic approximation needs every phonon to be real.", "There are imaginary modes at 1 of the 6 wavevectors that were calculated. The lowest calculated mode is 20i cm⁻¹ at A. It has 100% of its kinetic energy on Pd, and moves the atoms mostly perpendicular to c. Pd moves furthest. So the crystal, as calculated, would probably distort at 0 K, unless zero-point motion prevents it. Heat can make such a structure stable, which harmonic phonons can't show."]}, "run_times": {"this_property": ["Our DFT code, r²SCAN single point, 2 runs (7 atoms): 21 s (1,024 k-points) and 27 s (2,352 k-points) on 4 vCPUs (AMD EPYC).", "Our DFT code, r²SCAN single point, 29 runs: from 17 s (7 atoms, 1,024 k-points) to 1.9 min (14 atoms, 1,176 k-points) on 16 vCPUs, summing to 23 min.", "phonopy, phonon spectrum and thermal properties from given force constants (7 atoms): 2 s on 4 vCPUs (AMD EPYC).", "phonopy, phonon density of states from given force constants (7 atoms): 2 s on 4 vCPUs (AMD EPYC).", "Together these used 6.2 vCPU-hours."]}}